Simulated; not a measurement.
{"formula": "KCaRuCl6", "space_group": "P-31c", "property": "refractive index and optical absorption", "method": {"name": "r²SCAN+rVV10 by independent particles, moved to HSE06's gap, without excitons, local fields, phonons or spin–orbit coupling", "program": "dft", "known_error": "We have no test on magnets, and in our tests on 54 other crystals with direct gaps over 1.2 eV, it missed the refractive index measured below the gap by 3% on average."}, "notes": ["The onsets share the error of HSE06's gap. In our one test on a magnet of a 4d or 5d metal HSE06's gap was about 2 eV wider than the measured one, and in 44 magnetic insulators of 3d metals it missed by 0.7 eV on average.", "The remaining notes are on the crystal's structure and ground state.", "Without a U, the gap in r²SCAN+rVV10 of a compound with moments on an open d shell can be several times too narrow.", "r²SCAN+rVV10 can choose the wrong magnetic order, or give one to a crystal that really has none."], "caution": "Some of these results are doubtful; see the notes after them.", "structure": {"cell": {"a": 6.677, "c": 12.98}, "sites": [["K", "2b", 0, 0, 0], ["Ca", "2c", "1/3", "2/3", 0.25], ["Ru", "2d", "2/3", "1/3", 0.25], ["Cl", "12i", 0.0393, 0.3813, 0.6434]], "relaxed_in": "r²SCAN+rVV10", "starting_structure": "a calculated one from the Alexandria database"}, "values": {"refractive_index_at_long_wavelengths": 1.77, "electronic_permittivity": 3.12, "refractive_index_at_589_nm": 1.83, "refractive_index_at_589_nm_by_polarisation": {"across c": 1.84, "along c": 1.81}, "birefringence_at_long_wavelengths": 0.028, "birefringence_at_589_nm": 0.037, "abbe_number": null, "onset_of_direct_absorption_at_1_per_μm_eV": 2.25, "onset_above_band_gap_eV": 0.05, "onset_of_direct_absorption_at_10_per_μm_eV": 4.22, "direct_absorption_at_589_nm_per_μm": 0, "efficiency_of_an_ideal_solar_cell_0.5_μm_thick_by_direct_absorption_percent": 7.6}, "ground_state": {"method": "r²SCAN+rVV10", "program": "dft", "energy_above_hull_meV_per_atom": 50, "magnetic_order": "antiferromagnetic", "kind_of_order_is_decided_in_this_method": false}, "notes_on_the_results": {"notes": ["Every transition is moved up by 1.53 eV, which makes the least direct gap 2.21 eV, as in HSE06. That is also its band gap, to within 0.02 eV.", "The transition across r²SCAN+rVV10's least direct gap is forbidden or nearly so: its Kane energy 2|p|²/m is under 0.01 eV. No transition at that point up to 3.0 eV higher has a mean Kane energy of 1 eV.", "The polarisations' onsets lie close together: their spread, from where one reaches 1 per μm to where all do, is 0.03 eV.", "Up to 9 eV, the mean ε₂, smoothed by 0.1 eV, has 5 peaks, of which the lowest in energy and the most prominent are 0.21 at 2.7 eV, 1.0 at 4.9 eV, 3.9 at 6.3 eV and 5.4 at 7.6 eV.", "The mean index rises by 0.0352 from 656 to 486 nm, for an Abbe number of 23.7, which doesn't count, since the crystal absorbs at or near those wavelengths.", "Sunlight (AM1.5G) offers 10.6 mA/cm² above the band gap of 2.20 eV, of which a film 500 nm thick on a mirror, with no reflection at its front, absorbs 4.4. With only the radiative loss of a perfect absorber with that gap, a film's efficiency would be 7.6%. That is as uncertain as the absorption near the edge.", "The shift exceeds the gap that it corrects, so the strength of the absorption near the edge is uncertain. Where that absorption is strong, the index is uncertain too, even at long wavelengths. In a magnet one shift for all transitions is crude, and those within an ion's own shell, which colour many such crystals, are missing.", "The order of its spins splits polarisations that the given structure makes alike, so the spread of the onsets is unsure, and the birefringence may owe something to that order.", "The remaining notes are on the crystal's structure and ground state.", "The magnetic order is undecided, since the lowest states are too close to rank with confidence.", "The gap depends on the order: in r²SCAN+rVV10 and on the same k-points, another state, with a net moment of 1.0 μB per formula unit, has a gap that is 0.14 eV narrower.", "The ground state leaves out spin–orbit coupling, which is strong on Ru, and can change or remove the moments, and with them the order and any gap."]}, "run_times": {"this_property": ["HSE06 single point with band energies (36 atoms, 6 k-points, bands at 6 k-points, spin-polarised): 2.4 min on 32 vCPUs (Intel Xeon).", "r²SCAN+rVV10 single point with independent-particle optics (36 atoms, 54 k-points, 371 bands, k·p interpolation between the k-points, spin-polarised): 5.8 min on 16 vCPUs (Intel Xeon).", "r²SCAN+rVV10 single point with independent-particle optics (36 atoms, 54 k-points, 1 k-point for the optics, 95 empty bands, spin-polarised): 1.9 min on 16 vCPUs (Intel Xeon).", "Together these used 3.3 vCPU-hours."]}}